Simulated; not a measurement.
{"formula": "Cs2TlMnCl6", "space_group": "Fm-3m", "property": "relaxed structure and formation energy", "method": {"name": "r²SCAN+U+rVV10 (U = 1.7 eV on Mn)", "program": "our DFT code", "known_error": "On oxides and halides with a U in our tests, it missed measured formation enthalpies by 0.03 eV per atom and volumes by 2% on average. Its competing phases and elements may have used any of our builds. Put on one zero, their energies agreed within 0.13 meV per atom in nine of ten, but about one magnetic run in fifty ended in another state."}, "notes": ["A learned potential took the relaxation's first steps, and DFT finished it. No distortion of lower symmetry was looked for, except any that an order of spins or orbitals brings, so the crystal may be unstable against one.", "The values with spin–orbit coupling rest on a further run, with no atom moved and the spins started along c. All the others leave it out. In our tests on six compounds, our DFT code and VASP differed by 0.01 eV per atom on average in the coupling's effect on the formation energy.", "The hull is built from a list of measured and predicted phases of these elements, in the same method. Most of those were relaxed by a learned potential and then loosely by DFT, which in a few left the potential's cell as it was.", "The energies of the metals with a U, and of O₂, F₂ and Cl₂, each have a shift that is fitted to measured formation enthalpies.", "The states at the Fermi level are averaged over about 0.1 eV.", "The formation energy is relative to bcc Cs, hcp Tl, Mn's fitted energy and Cl₂'s fitted energy.", "Our list of phases has no other structure of this formula, so none was compared.", "r²SCAN+U+rVV10 can choose the wrong magnetic order, or give one to a crystal that really has none."], "caution": "Some of these results are doubtful; see the notes after them.", "values": {"formation_energy_eV_per_atom": -1.742, "energy_above_hull_meV_per_atom": 33, "band_gap_eV": 0.0, "states_at_fermi_level_per_eV_per_atom": 0.16, "unenhanced_sommerfeld_coefficient_mJ_per_K2_per_mol_of_atoms": 0.37, "density_g_per_cm3": 4.15, "volume_Å3_per_atom": 29.51, "magnetic_order": "antiferromagnetic", "kind_of_order_is_decided_in_this_method": true, "net_moment_μB_per_formula_unit": 0.0, "formation_energy_with_spin_orbit_eV_per_atom": -1.727, "band_gap_with_spin_orbit_eV": 0.0, "states_at_fermi_level_with_spin_orbit_per_eV_per_atom": 0.16, "dimensions_of_bonding": 3, "is_polar": false, "nearest_neighbours_Å": {"Mn–Cl": 2.47, "Tl–Cl": 2.82, "Cs–Cl": 3.74}, "neighbours": {"Cs": "12 Cl at 3.74 Å [CsCl₁₂ cuboctahedron]", "Tl": "6 Cl at 2.82 Å [TlCl₆ octahedron]", "Mn": "6 Cl at 2.47 Å [MnCl₆ octahedron]", "Cl": "1 Mn at 2.47 Å, 1 Tl at 2.82 Å (Mn–Cl–Tl 180°) and 4 Cs at 3.74 Å"}, "lowest_mixture_of_other_formulas": [{"formula": "CsMnCl3", "space_group": "R-3m", "share_of_atoms": 0.5, "formation_energy_eV_per_atom": -1.982, "structure_is_from": "the Materials Project"}, {"formula": "Cs2TlCl5", "space_group": "Pnma", "share_of_atoms": 0.4, "formation_energy_eV_per_atom": -1.669, "structure_is_from": "the Materials Project"}, {"formula": "TlCl", "space_group": "Pm-3m", "share_of_atoms": 0.1, "formation_energy_eV_per_atom": -1.158, "structure_is_from": "the Materials Project"}], "energy_above_that_mixture_meV_per_atom": 33}, "structure": {"cell": {"a": 10.568}, "sites": [["Cs", "8c", 0.25, 0.25, 0.25], ["Tl", "4a", 0, 0, 0], ["Mn", "4b", 0.5, 0.5, 0.5], ["Cl", "24e", 0.2665, 0, 0]], "relaxed_in": "r²SCAN+U+rVV10 (U = 1.7 eV on Mn)", "before_relaxation": {"source": "a calculated one from the Open Quantum Materials Database", "space_group": "R-3", "cell": {"a": 7.632, "c": 18.546}, "sites": [["Cs", "6c", 0, 0, 0.2506], ["Tl", "3a", 0, 0, 0], ["Mn", "3b", 0, 0, 0.5], ["Cl", "18f", 0.0366, 0.4973, 0.2414]]}}, "notes_on_the_results": {"notes": ["The crystal's relaxation began in space group R-3 with 10 atoms in the primitive cell, and ended within 0.03 Å of the higher symmetry of space group Fm-3m.", "Through its 6 Cl, Tl shares corners with 6 Mn. Through its 6 Cl, Mn shares corners with 6 Tl. That count leaves out Cs.", "In its magnetic order, a distortion strains the crystal by up to 0.2%, which is averaged out in the structure that is given.", "Occupations of the d shells' natural orbitals, out of 1 for each spin, with U = 1.7 eV on Mn: Mn, majority 1.00 × 3, 0.95, 0.92 and minority 0.13, 0.12, 0.03 × 3.", "The electrons with a U may settle in several states, and this is the lowest that a search found in this cell.", "It has no gap, as the valence and conduction bands overlap, by at least 0.40 eV.", "With spin–orbit coupling it has no gap, as the valence and conduction bands overlap by at least 0.38 eV. Without it there is none, as they overlap by at least 0.40 eV. The two overlaps come from different k-points, so a change in them needn't all be the coupling's.", "The crystal comes out as a metal with its U, which suits insulators: a U favours moments, and an order of charges or orbitals that would open a gap can be missed."]}, "run_times": {"relaxation_and_ground_state": ["The learned potential PET-OMat, first guess at the structure, which DFT may not use (10 atoms): 10 s on 4 vCPUs (AMD EPYC).", "Our DFT code, r²SCAN+U+rVV10 single point, 13 runs (10 atoms, spin-polarised): from 10 s (3×3×3 k-mesh) to 37 s (4×4×4 k-mesh, light settings) on 4 vCPUs (Intel Xeon), summing to 5.7 min.", "Our DFT code, r²SCAN+U+rVV10 single point, 7 runs (spin-polarised): from 4 s (20 atoms, 8 k-points, light settings) to 83 s (10 atoms, 432 k-points) on 16 vCPUs, summing to 2.5 min.", "Our DFT code, r²SCAN+U+rVV10 search for the lowest filling of the orbitals, 2 runs (spin-polarised, light settings): 22 s (10 atoms, 2×2×2 k-mesh) and 33 s (20 atoms, 4 k-points) on 4 vCPUs (Intel Xeon).", "Our DFT code, r²SCAN+U+rVV10 relaxation, 3 runs (spin-polarised): from 31 s (10 atoms, 5×5×5 k-mesh, 11 steps) to 2.1 min (20 atoms, 216 k-points, 2 steps) on 16 vCPUs (Intel Xeon), summing to 3.5 min.", "Our DFT code, r²SCAN+U+rVV10 single point with band energies, 3 runs (20 atoms, 216 k-points, spin-polarised): from 86 s (bands at 30 k-points) to 2.9 min (bands at 224 k-points) on 16 vCPUs (Intel Xeon), summing to 6.8 min.", "Our DFT code, r²SCAN+U+rVV10 single point with density of states (20 atoms, 32 k-points, 256-point k-mesh for the density of states, spin-polarised): 50 s on 16 vCPUs (Intel Xeon).", "Our DFT code, r²SCAN+U+rVV10+SOC single point with density of states (20 atoms, 32 k-points, 256-point k-mesh for the density of states): 90 s on 16 vCPUs (AMD EPYC).", "Our DFT code, r²SCAN+U+rVV10+SOC single point with band energies (20 atoms, 32 k-points, bands at 15 k-points): 1.7 min on 16 vCPUs (Intel Xeon).", "Together these used 5.0 vCPU-hours."]}}